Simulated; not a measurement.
{"formula": "Zr2Ti5Co2Rh", "space_group": "P4/mbm", "property": "relaxed structure and formation energy", "method": {"name": "r²SCAN", "program": "dft", "known_error": "On alloys and other crystals with few anions or none in our tests, it missed measured formation enthalpies by 0.05 eV per atom and volumes by 1.5% on average. Its competing phases and elements may have used any of our builds. Put on one zero, their energies agreed within 0.13 meV per atom in nine of ten, but about one magnetic run in fifty ended in another state."}, "notes": ["A learned potential took the relaxation's first steps, and DFT finished it. No distortion of lower symmetry was looked for, except any that an order of spins or orbitals brings, so the crystal may be unstable against one.", "The hull is built from a list of measured and predicted phases of these elements, in the same method. Most of those were relaxed by a learned potential and then loosely by DFT, which in a few left the potential's cell as it was.", "In our tests the cohesive energies of 22 transition metals missed by 0.4 eV per atom on average, and a compound carries its elements' errors in proportion.", "The states at the Fermi level are averaged over about 0.1 eV.", "A label such as Ti1 counts that element's sites, in the structure's order.", "Our list of phases has no other structure of this formula, so none was compared.", "r²SCAN puts the magnetic metals Cr, Fe and Co too low in energy beside many of their compounds, so one that has been made can seem unstable, most of all where that element is among its competing phases. In our tests, the formation energies of CoSb, Co₂P, Zr₂Co, HfCo₂, FeGe, FeSi and Cr₃Si lay about 0.1 to 0.2 eV per atom above measured ones, but those of Pt's alloys with Cr or Fe (CrPt₃, FePt, FePt₃ and Fe₃Pt) lay about as far below."], "values": {"formation_energy_eV_per_atom": -0.328, "energy_above_hull_meV_per_atom": 57, "cohesive_energy_eV_per_atom": 5.3, "band_gap_eV": 0.0, "states_at_fermi_level_per_eV_per_atom": 0.91, "unenhanced_sommerfeld_coefficient_mJ_per_K2_per_mol_of_atoms": 2.14, "density_g_per_cm3": 6.52, "volume_Å3_per_atom": 16.36, "magnetic_order": "none", "dimensions_of_bonding": 3, "is_polar": false, "nearest_neighbours_Å": {"Ti–Co": 2.42, "Ti–Rh": 2.68, "Zr–Co": 2.83}, "neighbours": {"Zr": "3 Co (1 at 2.83 and 2 at 3.20 Å), 10 Ti (2 at 3.01, 4 at 3.13 and 4 at 3.14 Å) and 2 Zr at 3.07 Å", "Ti1": "4 Co at 2.43 Å, 4 Zr at 3.01 Å and 6 Ti (2 at 3.07 and 4 at 3.11 Å)", "Ti2": "2 Co at 2.42 Å (79° apart), 2 Rh at 2.68 Å, 5 Ti (2 at 3.07 and 3 at 3.11 Å) and 4 Zr (2 at 3.13 and 2 at 3.14 Å)", "Co": "6 Ti (4 at 2.42 and 2 at 2.43 Å), 3 Zr (1 at 2.83 and 2 at 3.20 Å) and 2 Co at 3.07 Å", "Rh": "8 Ti at 2.68 Å and 2 Rh at 3.07 Å"}, "shortest_distances_of_other_pairs_Å": {"Zr–Rh": 3.8}, "lowest_mixture_of_other_formulas": [{"formula": "Zr2Ti3Rh", "space_group": "R-3m", "share_of_atoms": 0.6, "formation_energy_eV_per_atom": -0.369, "structure_is_by_analogy": true}, {"formula": "TiCo", "space_group": "Pm-3m", "share_of_atoms": 0.4, "formation_energy_eV_per_atom": -0.408, "structure_is_from": "the Materials Project"}], "energy_above_that_mixture_meV_per_atom": 57}, "structure": {"cell": {"a": 10.326, "c": 3.069}, "sites": [["Zr", "4g", 0.1777, 0.6777, 0], ["Ti", "2c", 0, 0.5, 0.5], ["Ti", "8j", 0.0588, 0.2044, 0.5], ["Co", "4g", 0.3712, 0.8712, 0], ["Rh", "2a", 0, 0, 0]], "relaxed_in": "r²SCAN", "before_relaxation": {"source": "a calculated one from the Alexandria database", "space_group": "P4/mbm", "cell": {"a": 10.375, "c": 3.075}, "sites": [["Zr", "4g", 0.1771, 0.6771, 0], ["Ti", "2c", 0, 0.5, 0.5], ["Ti", "8j", 0.0584, 0.2044, 0.5], ["Co", "4g", 0.371, 0.871, 0], ["Rh", "2a", 0, 0, 0]]}}, "notes_on_the_results": {"notes": ["The formation energy is relative to ω-Zr (lower in r²SCAN than its usual form), ω-Ti (lower in r²SCAN than its usual form), ferromagnetic fcc Co (lower in r²SCAN than its usual form) and fcc Rh.", "No lower state came from starting with parallel or opposed spins."]}, "run_times": {"relaxation_and_ground_state": ["The learned potential PET-OMat, first guess at the structure, which DFT may not use (20 atoms): 13 s on 4 vCPUs (AMD EPYC).", "r²SCAN single point, 2 runs (20 atoms): 30 s (108 k-points, light settings) and 67 s (32 k-points, spin-polarised) on 4 vCPUs (Intel Xeon).", "r²SCAN single point, 15 runs: from 9 s (20 atoms, 108 k-points, spin-polarised, light settings) to 54 s (40 atoms, 54 k-points, spin-polarised, light settings) on 16 vCPUs, summing to 7.5 min.", "r²SCAN relaxation, 2 runs (20 atoms): 30 s (108 k-points, 5 steps) and 41 s (256 k-points, 4 steps) on 16 vCPUs (Intel Xeon).", "r²SCAN single point with band energies (20 atoms, 144 k-points, bands at 102 k-points): 39 s on 16 vCPUs (Intel Xeon).", "Together these used 2.6 vCPU-hours."]}}